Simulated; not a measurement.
{"formula": "Na2HgIn2Br6", "space_group": "C2/m", "property": "effective masses", "method": {"name": "r²SCAN+rVV10 without spin–orbit coupling or phonons, as the bare bands' conductivity masses, averaged over each edge's carriers at 300 K", "program": "The DFT code and BoltzTraP2 26.3.1", "known_error": "In our tests against HSE06 with spin–orbit coupling, r²SCAN's mean masses were 8% off for the electrons of 12 semiconductors and 13% off for the holes of nine, which were mostly too light."}, "notes": ["A carrier's mass is the harmonic mean over directions.", "The distance to the next band is the least at one k-point, among the states within 0.1 eV of the edge.", "Coordinates of k are in the reciprocal axes of the conventional cell.", "The remaining notes are on the crystal's structure and ground state.", "The gap of a halide in r²SCAN+rVV10 is typically 25 to 35% too narrow, by our tests."], "structure": {"cell": {"a": 7.403, "b": 11.319, "c": 8.69, "beta": 94.34}, "sites": [["Na", "4g", 0, 0.2879, 0], ["Hg", "2c", 0, 0, 0.5], ["In", "4i", 0.4431, 0, 0.3452], ["Br", "4i", 0.3054, 0, 0.8489], ["Br", "8j", 0.2376, 0.3153, 0.7536]], "relaxed_in": "r²SCAN+rVV10", "starting_structure": "a calculated one from the Alexandria database"}, "values": {"electron_mass_mₑ": 0.6, "electron_masses_by_direction_mₑ": {"along b": 0.5, "normal to the bc plane": 0.58, "along c": 0.78}, "electron_density_of_states_mass_mₑ": 0.57, "effective_density_of_conduction_states_at_300_K_per_cm3": 1.1e+19, "conduction_bottom_at": "zone-boundary point k = (0, 0, 0.5)", "distance_to_the_next_conduction_band_eV": 1.03, "hole_mass_mₑ": 2.4, "hole_masses_by_direction_mₑ": {"at 4° from [101]": 0.9, "at 13° from [10−1]": 9.9, "along b": 21}, "hole_density_of_states_mass_mₑ": 4.6, "effective_density_of_valence_states_at_300_K_per_cm3": 2.4e+20, "valence_top_at": "zone-boundary point k = (0, 0, 0.5)", "distance_to_the_next_valence_band_eV": 0.62}, "ground_state": {"method": "r²SCAN+rVV10", "program": "dft", "energy_above_hull_meV_per_atom": 79, "magnetic_order": "none"}, "run_times": {"this_property": ["r²SCAN+rVV10 single point with band energies, 5 runs (11 atoms, 24 k-points): from 8 s (bands at 160 k-points) to 27 s (bands at 320 k-points) on 16 vCPUs, summing to 70 s.", "r²SCAN+rVV10 single point with band energies (11 atoms, 24 k-points, bands at 1 k-point): 10 s on 4 vCPUs (Intel Xeon).", "BoltzTraP2, band interpolation and Boltzmann transport (11 atoms, 2 bands, 465 irreducible k-points): 4 s on 4 vCPUs (AMD EPYC).", "Together these used 20 vCPU-minutes."]}}